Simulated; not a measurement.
{"formula": "LaNiIn", "space_group": "P-62m", "property": "surface energy and work function", "of": {"face": "(1 0 -1 0)", "termination": "La, with Ni at 0.55 Å beneath it as cut"}, "method": {"name": "r²SCAN on a slab", "program": "dft", "known_error": "In our r²SCAN tests, work functions were 0.2 eV too low on average and up to 0.7 (37 faces of 16 crystals), and five elements' mean surface energies within 21% of measurement; compounds' are untested."}, "notes": ["The slab has no spin, so any moment that Ni would take up at the face is left out.", "The surface stress is rough: in our test on one face of a metal, it went from 0.8 to 1.9 N/m with the mesh and the thickness.", "The cut breaks 13.1 La–In (3.29 Å), 13.1 La–La (3.94 Å), 13.1 La–Ni (3.04 Å) and 6.5 Ni–In (2.95 Å) bonds per nm², for the two new faces together.", "The slab is bare and stoichiometric. A learned potential (PET-OMat) chose its cut and starting positions, from which r²SCAN relaxed it. A reconstruction may have been missed, and no other thickness was tried.", "The remaining notes are on the crystal's structure and ground state.", "A real form can lie above another if it is made at high pressure or temperature. DFT can also misrank two forms, as r²SCAN puts rutile above anatase, and hcp Co above bcc."], "caution": "The crystal's structure or ground state is in some doubt; see the notes after the results.", "structure": {"cell": {"a": 7.587, "c": 4.035}, "sites": [["La", "3f", 0.4177, 0, 0], ["Ni", "1a", 0, 0, 0], ["Ni", "2d", "1/3", "2/3", 0.5], ["In", "3g", 0.7595, 0, 0.5]], "relaxed_in": "r²SCAN", "starting_structure": "a calculated one from the Materials Project", "slab": {"atoms": 18, "thickness_A": 13.1, "surface_cell": {"a": 4.04, "b": 7.59, "gamma": 90.0}}}, "values": {"surface_energy_J_per_m2": 1.15, "work_function_eV": 2.76, "tensile_surface_stress_averaged_over_directions_N_per_m": 1.1, "outer_atoms_move_out_from_slab_middle_A": {"La": -0.22}}, "ground_state": {"method": "r²SCAN", "program": "dft", "energy_above_hull_meV_per_atom": 41, "magnetic_order": "none"}, "notes_on_the_results": {"notes": ["The remaining notes are on the crystal's structure and ground state.", "The crystal lies 41 meV per atom above another structure of this formula, one from OQMD in space group C2/m."]}, "run_times": {"this_property": ["The learned potential PET-OMat, first guess at the structure, which DFT may not use (9 atoms): 10 s on 4 vCPUs (AMD EPYC).", "The learned potential PET-OMat, screening and relaxations of candidate slabs, 3 runs (at most 112 atoms): from 44 s (1 face) to 2.9 min (10 faces) on 16 vCPUs (AMD EPYC), summing to 4.5 min.", "r²SCAN relaxation in a fixed cell, 4 runs (cell with vacuum): from 30 s (27 atoms, 25 k-points, 4 steps) to 8.4 min (72 atoms, 15 k-points, 6 steps) on 16 vCPUs (AMD EPYC), summing to 11 min.", "r²SCAN single point, 5 runs: from 31 s (27 atoms, 64 k-points, cell with vacuum) to 5.7 min (72 atoms, 28 k-points, cell with vacuum) on 16 vCPUs (AMD EPYC), summing to 11 min.", "r²SCAN single point, 3 runs (9 atoms): from 45 s (1,088 k-points) to 2.7 min (1,120 k-points) on 4 vCPUs (AMD EPYC), summing to 6.0 min.", "Together these used 7.4 vCPU-hours.", "These runs were for 4 cuts of its faces together."]}}